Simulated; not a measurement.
{"formula": "Ca2Pd4Ga3", "space_group": "Cmce", "property": "orbital make-up of the electronic states", "method": {"name": "r²SCAN, with Löwdin's projections of the states", "program": "our DFT code", "known_error": "In our tests on 61 crystals, our DFT code and VASP agreed within 0.05 eV on a centre and 1 point on a share nine times in ten, but another choice of orbitals often changes a share by 10 to 60% of itself, and typically moves a centre by 0.1 eV, or by 0.3 for an early metal's d and 0.7 for a metal's p."}, "notes": ["Our DFT code projects the states on free atoms' orbitals, made orthogonal by Löwdin's method, and our own script averages over energy, so counts and shares are approximate.", "A shell's centre is the mean energy of the middle 80% of its filled states, over all its element's atoms, and its marks are the means around their 10% and 90% points. Its count includes its share of the bonds, so a formally empty shell has one too.", "Energies are from the Fermi level, and states are counted down to −12 eV, or −17 for Ga 4s and Ga 4p. A shell may have gaps between its marks, so its centre is a mean and needn't be a level. Weight in a distant band can pull a mark far out, and the centre too.", "Densities of states are of both spins, and are converged to about 5%, except beside narrow peaks and in dips. Those at the Fermi level are averaged over about 0.1 eV, so beside a steep edge they take in its tail.", "The rest of the states lies in shells that aren't named, such as most elements' outer s, or in no orbital, as between the atoms. Most metals' empty p shells aren't projected on, so their neighbours' counts and shares take in part of that weight.", "The empty d shell of Ca is projected on for the shares, and not for the counts.", "The d shell of Ca is wide enough to take in part of the neighbours' states, so its weight at the Fermi level can be too high."], "structure": {"cell": {"a": 5.633, "b": 15.153, "c": 7.559}, "sites": [["Ca", "8f", 0, 0.1073, 0.4141], ["Pd", "8e", 0.25, 0.4363, 0.25], ["Pd", "8f", 0, 0.1816, 0.0178], ["Ga", "4a", 0, 0, 0], ["Ga", "8e", 0.25, 0.2688, 0.25]], "relaxed_in": "r²SCAN", "starting_structure": "a calculated one from the Open Quantum Materials Database"}, "values": {"filled_shells": {"Pd 4d": {"electrons_per_atom": 9.4, "centre_eV": -3.39, "lower_mark_eV": -4.7, "upper_mark_eV": -2.2}, "Ga 4s": {"electrons_per_atom": 1.3, "centre_eV": -6.74, "lower_mark_eV": -8.8, "upper_mark_eV": -1.7}, "Ga 4p": {"electrons_per_atom": 2.4, "centre_eV": -3.01, "lower_mark_eV": -6.0, "upper_mark_eV": -0.5}}, "states_at_the_fermi_level_per_eV_per_atom": 0.38, "mean_states_per_eV_per_atom_in_ranges_from_the_fermi_level": {"−1.5 to 0 eV": 0.35, "−0.3 to 0 eV": 0.36, "0 to 0.3 eV": 0.37, "0 to 1.5 eV": 0.4}, "shares_at_the_fermi_level_percent": {"Ga 4p": 41, "Pd 4d": 22, "Ca 3d": 16, "Ga 4s": 6, "the rest": 14}, "states_at_the_fermi_level_per_eV_per_atom_of_its_element": {"Ca 3d": 0.28, "Pd 4d": 0.19, "Ga 4s": 0.069, "Ga 4p": 0.47}}, "ground_state": {"method": "r²SCAN", "program": "our DFT code", "energy_above_hull_meV_per_atom": 5, "magnetic_order": "none"}, "notes_on_the_results": {"notes": ["Within 1.5 eV of the Fermi level the density of states, per eV and atom and averaged over about 0.1 eV, is highest (0.47) at +1.45 eV. Within 1.5 eV of the Fermi level it is lowest (0.27) at −0.70 eV."]}, "run_times": {"this_property": ["Our DFT code, r²SCAN single point with density of states, 2 runs (18 atoms, 245 k-points, 1,521-point k-mesh for the density of states): 1.8 to 2.0 min each on 16 vCPUs (Intel Xeon).", "Of these, the runs added for the analysis of the shells (methods run: r²SCAN) used 29 vCPU-minutes.", "Of these, the runs added for the analysis of the Fermi level (methods run: r²SCAN) used 32 vCPU-minutes.", "A calculation may also rest on runs that weren't added for it."]}}